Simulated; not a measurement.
{"conductor": "Rh (fcc)", "boundary": "Σ85 (760)[001] symmetric tilt boundary", "disorientation_deg": 8.8, "series": ["The resistance of grain boundaries in Rh (fcc): symmetric tilt about [001]", "The resistance of the Σ85 (760)[001] symmetric tilt boundary in cubic conductors"], "method": "Landauer transmission at zero bias between two semi-infinite perfect crystals, from plane-wave PAW DFT in our DFT code, in r²SCAN, PBEsol and LAK (the meta-GGA of Lebeda, Aschebrock and Kümmel), all on one structure. The junction's potential comes from a slab of 276 atoms, with about 15 Å or more of each crystal, k-points that span 38 Å or more, a Gaussian smearing of 0.1 eV and no search for lower electronic states. Each crystal's potential comes from a bulk run of its own. The plane waves fade out smoothly around 450 eV in r²SCAN, 360 eV in PBEsol and 570 eV in LAK. The conductance per area, G, is averaged over the electrons' energies at 300 K, with the atoms at rest, and is summed over 275 inequivalent k-points in r²SCAN, which the program refined. With G₁ and G₂ the perfect crystals' ballistic conductances, the specific resistance is 1/G − (1/G₁ + 1/G₂)/2, a formula that takes the arriving electrons' directions to be randomised. 1 fΩ m² is 10⁻¹⁵ Ω m². In r²SCAN, PBEsol and LAK we left out the program's second self-consistent run, at 300 K and on refined k-points.", "structure_found_by": "The clean boundary is flat, ordered and at 0 K. 10,594 trials on interatomic potentials, ranked by the learned potential PET-MAD, proposed its forms. r²SCAN relaxed the best in a periodic bicrystal, whose boundaries are about 15 Å apart, and this is the lowest that ended soundly, or the simplest that ties with it. It was then set between two perfect crystals at r²SCAN's lattice, which were held at the offset of that bicrystal's grains, and r²SCAN relaxed the 27 Å between them again, in a slab with about 7 Å or more of each.", "tests": "On 15 ordered grain boundaries in 11 conductors, 25 Å of each crystal in the slab changed the resistance by at most 0.5%. Relaxing a region about 10 Å thicker around each of those boundaries changed its resistance by at most 2%. As a second code, SIESTA with TBtrans repeated 200 of our smaller ordered boundaries in PBEsol, on the same structures and by the same formula. Of those, 95 had a guest, and 183 were drawn at random. It gave no result on 2 more. Our DFT code's whole resistance differed from SIESTA's by a median 1.3%, and by at most 20%.", "lab_check": "This method missed its lab check. As a share of what measured polycrystals show for each boundary crossed, which is itself uncertain by up to twofold, the median resistance of clean coincidence boundaries was about 90% in Al, 20% in Cu and 20% in Ni. Against less certain measurements it was about 50% in Au and 80% in Mo. Aluminium's coherent twin resisted 9 times as much as in its one measurement, in each of two programs. Earlier studies by this method missed too, as real boundaries in bulk metals resisted more than the calculated ones.", "doubts": ["Some of these results are doubtful; see the notes after them."], "results": {"r²SCAN": {"specific_resistance_fOhm_m2": 0.114, "conductance_per_fOhm_m2": 1.836, "perfect_crystal's_ballistic_conductance_per_fOhm_m2": 2.32, "percent_of_channels_reflected": 20.9, "program's_estimate_of_the_k_sum's_error_in_the_conductance_percent": 0.9}, "PBEsol": {"specific_resistance_fOhm_m2": 0.116, "conductance_per_fOhm_m2": 1.819, "perfect_crystal's_ballistic_conductance_per_fOhm_m2": 2.31, "percent_of_channels_reflected": 21.2, "program's_estimate_of_the_k_sum's_error_in_the_conductance_percent": 0.9}, "LAK": {"specific_resistance_fOhm_m2": 0.11, "conductance_per_fOhm_m2": 1.865, "perfect_crystal's_ballistic_conductance_per_fOhm_m2": 2.35, "percent_of_channels_reflected": 20.6, "program's_estimate_of_the_k_sum's_error_in_the_conductance_percent": 0.8}}, "range_across_methods_as_percent_of_their_mean": 5.2, "resistivity_that_one_such_boundary_across_a_line_every_10_nm_would_add_uOhm_cm": {"r²SCAN": 1.14, "PBEsol": 1.16, "LAK": 1.1}, "copper_calculated_likewise": {"boundary": "Σ85 (760)[001] symmetric tilt boundary", "specific_resistance_fOhm_m2": {"r²SCAN": 0.0456, "PBEsol": 0.0453, "LAK": 0.0469}, "this_boundary's_over_that": {"r²SCAN": 2.5, "PBEsol": 2.6, "LAK": 2.3}}, "the_boundary": {"about": "In r²SCAN, for the clean boundary in the periodic bicrystal. A bond joins atoms within 3.24 Å. An atom is disturbed if its neighbours lie, as a root mean square, over a tenth of the shortest bond from their places in either grain. The grains are distorted even in their middles, so the bicrystal's two boundaries interact. ", "lattice_constants_A": [3.801, 3.801, 3.801], "energy_J_m2": 1.078, "excess_volume_A3_per_A2": 0.15, "repeat's_area_A2": 66.6, "the_boundary's_plane_is": "a mirror", "disturbed_atoms_per_nm2": 9.0, "net_bonds_missing_per_nm2": 4.5, "shortest_distances_A": {"bicrystal": {"Rh–Rh": 2.42}, "bulk": {"Rh–Rh": 2.69}}}, "its_electrons": {"method": "r²SCAN", "percent_reflected_at_0.15_eV_below_the_Fermi_level_at_it_and_0.15_eV_above": [22, 21, 21], "least_and_most_Bader_charge_e": {"between_the_crystals": {"Rh": [-0.02, 0.01]}, "in_the_lower_crystal": {"Rh": 0.0}}}, "structure": {"repeat_in_the_plane_A": [[3.8006, 0.0, 0.0], [1.9003, 17.52, 0.0]], "lower_crystal": {"fills_the_heights_below_A": 1.312, "vectors_A": [[-3.8006, 0.0, 0.0], [1.9003, -17.52, 0.0], [0.0, 2.6795, 0.2061]], "atoms_A": [["Rh", 0.95, 8.76, 7.393]]}, "atoms_between_A": [["Rh", 0.95, 1.128, 1.402], ["Rh", 0.95, 3.811, 1.595], ["Rh", 0.95, 6.499, 1.802], ["Rh", 4.751, 9.183, 2.025], ["Rh", 4.751, 11.856, 2.245], ["Rh", 4.751, 14.522, 2.467], ["Rh", 4.751, 17.195, 2.655], ["Rh", 2.85, 2.357, 2.837], ["Rh", 2.85, 5.049, 3.033], ["Rh", 2.85, 7.747, 3.25], ["Rh", 2.85, 10.424, 3.493], ["Rh", 2.85, 13.087, 3.709], ["Rh", 2.85, 15.755, 3.901], ["Rh", 0.95, 0.911, 4.075], ["Rh", 0.95, 3.602, 4.248], ["Rh", 0.95, 6.302, 4.45], ["Rh", 4.751, 8.992, 4.706], ["Rh", 4.751, 11.657, 4.955], ["Rh", 4.751, 14.315, 5.169], ["Rh", 4.751, 16.983, 5.338], ["Rh", 2.85, 2.148, 5.494], ["Rh", 2.85, 4.848, 5.671], ["Rh", 2.85, 7.553, 5.896], ["Rh", 2.85, 10.228, 6.195], ["Rh", 2.85, 12.881, 6.432], ["Rh", 2.85, 15.539, 6.612], ["Rh", 0.95, 0.694, 6.755], ["Rh", 0.95, 3.389, 6.897], ["Rh", 0.95, 6.102, 7.086], ["Rh", 0.95, 8.801, 7.393], ["Rh", 4.751, 11.459, 7.68], ["Rh", 4.751, 14.104, 7.89], ["Rh", 4.751, 16.767, 8.03], ["Rh", 2.85, 1.935, 8.145], ["Rh", 2.85, 4.645, 8.295], ["Rh", 2.85, 7.359, 8.517], ["Rh", 2.85, 10.036, 8.906], ["Rh", 2.85, 12.675, 9.174], ["Rh", 2.85, 15.325, 9.331], ["Rh", 0.95, 0.483, 9.427], ["Rh", 0.95, 3.178, 9.525], ["Rh", 0.95, 5.91, 9.691], ["Rh", 0.95, 8.62, 10.075], ["Rh", 4.751, 11.251, 10.438], ["Rh", 4.751, 13.885, 10.647], ["Rh", 4.751, 16.563, 10.734], ["Rh", 2.85, 1.735, 10.796], ["Rh", 2.85, 4.442, 10.897], ["Rh", 2.85, 7.169, 11.102], ["Rh", 2.85, 9.826, 11.653], ["Rh", 2.85, 12.442, 11.977], ["Rh", 2.85, 15.128, 12.062], ["Rh", 0.95, 0.304, 12.102], ["Rh", 0.95, 2.988, 12.148], ["Rh", 0.95, 5.703, 12.25], ["Rh", 0.95, 8.427, 12.827], ["Rh", 4.751, 10.972, 13.331], ["Rh", 4.751, 13.697, 13.41], ["Rh", 4.751, 16.414, 13.437], ["Rh", 2.85, 1.586, 13.455], ["Rh", 2.85, 4.256, 13.485], ["Rh", 2.85, 6.907, 13.589], ["Rh", 2.85, 9.453, 14.785], ["Rh", 2.85, 12.287, 14.785], ["Rh", 2.85, 15.028, 14.785], ["Rh", 0.95, 0.228, 14.785], ["Rh", 0.95, 5.569, 14.785], ["Rh", 0.95, 2.901, 14.785], ["Rh", 2.85, 6.907, 15.982], ["Rh", 2.85, 4.256, 16.085], ["Rh", 2.85, 1.586, 16.116], ["Rh", 4.751, 16.414, 16.134], ["Rh", 4.751, 13.697, 16.16], ["Rh", 4.751, 10.972, 16.24], ["Rh", 0.95, 8.427, 16.744], ["Rh", 0.95, 5.703, 17.32], ["Rh", 0.95, 2.988, 17.422], ["Rh", 0.95, 0.304, 17.468], ["Rh", 2.85, 15.128, 17.508], ["Rh", 2.85, 12.442, 17.593], ["Rh", 2.85, 9.826, 17.918], ["Rh", 2.85, 7.169, 18.468], ["Rh", 2.85, 4.442, 18.673], ["Rh", 2.85, 1.735, 18.774], ["Rh", 4.751, 16.563, 18.836], ["Rh", 4.751, 13.885, 18.923], ["Rh", 4.751, 11.251, 19.132], ["Rh", 0.95, 8.62, 19.496], ["Rh", 0.95, 5.91, 19.88], ["Rh", 0.95, 3.178, 20.046], ["Rh", 0.95, 0.483, 20.143], ["Rh", 2.85, 15.325, 20.24], ["Rh", 2.85, 12.675, 20.397], ["Rh", 2.85, 10.036, 20.665], ["Rh", 2.85, 7.359, 21.053], ["Rh", 2.85, 4.645, 21.275], ["Rh", 2.85, 1.935, 21.426], ["Rh", 4.751, 16.767, 21.541], ["Rh", 4.751, 14.104, 21.68], ["Rh", 4.751, 11.459, 21.891], ["Rh", 0.95, 8.801, 22.178], ["Rh", 0.95, 6.102, 22.484], ["Rh", 0.95, 3.389, 22.674], ["Rh", 0.95, 0.694, 22.816], ["Rh", 2.85, 15.539, 22.959], ["Rh", 2.85, 12.881, 23.139], ["Rh", 2.85, 10.228, 23.375], ["Rh", 2.85, 7.553, 23.674], ["Rh", 2.85, 4.848, 23.899], ["Rh", 2.85, 2.148, 24.077], ["Rh", 4.751, 16.983, 24.232], ["Rh", 4.751, 14.315, 24.402], ["Rh", 4.751, 11.657, 24.616], ["Rh", 4.751, 8.992, 24.864], ["Rh", 0.95, 6.302, 25.12], ["Rh", 0.95, 3.602, 25.322], ["Rh", 0.95, 0.911, 25.495], ["Rh", 2.85, 15.755, 25.669], ["Rh", 2.85, 13.087, 25.861], ["Rh", 2.85, 10.424, 26.077], ["Rh", 2.85, 7.747, 26.32], ["Rh", 2.85, 5.049, 26.538], ["Rh", 2.85, 2.357, 26.734], ["Rh", 4.751, 17.195, 26.915], ["Rh", 4.751, 14.522, 27.103], ["Rh", 4.751, 11.856, 27.325], ["Rh", 4.751, 9.183, 27.545], ["Rh", 0.95, 6.499, 27.769], ["Rh", 0.95, 3.811, 27.976], ["Rh", 0.95, 1.128, 28.169]], "upper_crystal": {"fills_the_heights_above_A": 28.258, "vectors_A": [[3.8006, 0.0, 0.0], [-1.9003, 17.52, 0.0], [0.0, -2.6795, 0.2061]], "atoms_A": [["Rh", 0.95, 8.76, 22.178]]}}, "notes_on_the_results": {"doubts": ["Few or none of the search's random starts led straight to this form, so a lower one may well exist.", "The bicrystal in which it was searched was distorted even in its grains' middles, so thicker grains may have another form.", "In the transmission's longer slab r²SCAN leaves a force of 0.11 eV/Å on a relaxed atom."]}, "run_times": ["r²SCAN relaxation between two leads, in our DFT code (198 atoms): 509 s on 32 vCPUs (AMD EPYC).", "r²SCAN transmission in our DFT code (276 atoms): 11,592 s on 32 vCPUs (Intel Xeon).", "PBEsol transmission in our DFT code (276 atoms): 11,058 s on 32 vCPUs (Intel Xeon).", "LAK transmission in our DFT code, in which at least one calculation stopped for want of memory: 417 s on 32 vCPUs (AMD EPYC).", "LAK transmission in our DFT code (276 atoms): 455 s on one H100."]}